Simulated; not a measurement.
{"formula": "Ca2LaRh", "space_group": "Pnma", "property": "orbital make-up of the electronic states", "method": {"name": "r²SCAN, with Löwdin's projections of the states", "program": "our DFT code", "known_error": "In our tests on 61 crystals, our DFT code and VASP agreed within 0.05 eV on a centre and 1 point on a share nine times in ten, but another choice of orbitals often changes a share by 10 to 60% of itself, and typically moves a centre by 0.1 eV, or by 0.3 for an early metal's d and 0.7 for a metal's p."}, "notes": ["Our DFT code projects the states on free atoms' orbitals, made orthogonal by Löwdin's method, and our own script averages over energy, so counts and shares are approximate.", "A shell's centre is the mean energy of the middle 80% of its filled states, over all its element's atoms, and its marks are the means around their 10% and 90% points. Its count includes its share of the bonds, so a formally empty shell has one too.", "Energies are from the Fermi level, and states are counted down to −12 eV, or −17 for La 5d. A shell may have gaps between its marks, so its centre is a mean and needn't be a level. Weight in a distant band can pull a mark far out, and the centre too.", "Densities of states are of both spins, and are converged to about 5%, except beside narrow peaks and in dips. Those at the Fermi level are averaged over about 0.1 eV, so beside a steep edge they take in its tail.", "The rest of the states lies in shells that aren't named, such as most elements' outer s, or in no orbital, as between the atoms. Most metals' empty p shells aren't projected on, so their neighbours' counts and shares take in part of that weight.", "The empty d shell of Ca is projected on for the shares, and not for the counts.", "The d shells of Ca and La are wide enough to take in part of the neighbours' states, so their weight in the filled states and at the Fermi level can be too high.", "The f shell of La is empty in the free atom, so its count is mixed in from other states, and its weight in the filled states and at the Fermi level depends much on the projection."], "caution": "The crystal's structure or ground state is in some doubt; see the notes after the results.", "structure": {"cell": {"a": 7.493, "b": 10.015, "c": 6.693}, "sites": [["Ca", "8d", 0.1685, 0.0711, 0.1718], ["La", "4c", 0.059, 0.25, 0.6535], ["Rh", "4c", 0.3671, 0.25, 0.494]], "relaxed_in": "r²SCAN", "starting_structure": "a calculated one from the Alexandria database"}, "values": {"filled_shells": {"La 5d": {"electrons_per_atom": 2.5, "centre_eV": -1.77, "lower_mark_eV": -3.2, "upper_mark_eV": -0.2}, "La 4f": {"electrons_per_atom": 0.2, "centre_eV": -2.16, "lower_mark_eV": -2.9, "upper_mark_eV": -0.5}, "Rh 4d": {"electrons_per_atom": 8.6, "centre_eV": -2.55, "lower_mark_eV": -3.1, "upper_mark_eV": -1.8}}, "states_at_the_fermi_level_per_eV_per_atom": 0.55, "mean_states_per_eV_per_atom_in_ranges_from_the_fermi_level": {"−1.5 to 0 eV": 0.62, "−0.3 to 0 eV": 0.73, "0 to 0.3 eV": 0.84, "0 to 1.5 eV": 1.05}, "shares_at_the_fermi_level_percent": {"La 5d": 42, "Ca 3d": 29, "Rh 4d": 8, "La 4f": 2, "the rest": 20}, "states_at_the_fermi_level_per_eV_per_atom_of_its_element": {"Ca 3d": 0.32, "La 5d": 0.93, "La 4f": 0.035, "Rh 4d": 0.17}}, "ground_state": {"method": "r²SCAN", "program": "our DFT code", "energy_above_hull_meV_per_atom": 7, "magnetic_order": "none"}, "notes_on_the_results": {"notes": ["Within 1.5 eV of the Fermi level the density of states, per eV and atom and averaged over about 0.1 eV, is highest (1.26) at +1.35 eV. Within 1.5 eV of the Fermi level it is lowest (0.42) at −1.25 eV.", "The remaining notes are on the crystal's structure and ground state.", "The crystal lies 7 meV per atom above another structure of this formula, one from Alexandria in space group Cmcm."]}, "run_times": {"this_property": ["Our DFT code, r²SCAN single point with density of states, 2 runs (16 atoms, 120 k-points, 630-point k-mesh for the density of states): 56 to 67 s each on 16 vCPUs (AMD EPYC).", "Of these, the runs added for the analysis of the shells (methods run: r²SCAN) used 18 vCPU-minutes.", "Of these, the runs added for the analysis of the Fermi level (methods run: r²SCAN) used 15 vCPU-minutes.", "A calculation may also rest on runs that weren't added for it."]}}